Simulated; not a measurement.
{"formula": "TmMn12", "space_group": "I-4m2", "property": "surface energy and work function", "of": {"face": "(1 0 1)", "terminations": ["half a plane of Mn, with Mn at 0.36 Å and 2 Mn at 0.73 Å beneath it as cut", "half a plane of Mn, with TmMn2 at 1.33 Å beneath it as cut"]}, "method": {"name": "r²SCAN on a slab", "program": "our DFT code", "known_error": "In our r²SCAN tests on four faces of Fe and Ni, work functions were 0.25 to 1.0 eV too low, and Fe's mean surface energy matched measurement; other magnets' are untested."}, "notes": ["The slab was started in the crystal's magnetic order, and no other was tried at the face.", "The surface stress is rough: in our test on one face of a metal, it went from 0.8 to 1.9 N/m with the mesh and the thickness.", "The moments are sizes, for each element's outermost atoms, however deep those lie. Each is within a sphere whose radius is about 0.4 of its atom's shortest bond, so a change in that bond at the face changes the value by that alone.", "The cut leaves half of one plane on each side, and a face that ends in a whole plane can have very different values.", "The cut breaks 34.4 Mn–Mn (2.50 to 2.86 Å) and 15.0 Tm–Mn (3.11 to 3.43 Å) bonds per nm², for the two new faces together.", "The slab's two sides differ, so its energy and stress are their means, and any pair of numbers is in the order of the terminations.", "The slab is bare and stoichiometric. A learned potential (PET-OMat) chose its cut and starting positions, from which r²SCAN relaxed it, with its middle held. A reconstruction may have been missed, and no other thickness was tried.", "The remaining notes are on the crystal's structure and ground state.", "Tm is calculated as trivalent, with its 4f electrons held in the core, so their moment and levels are left out. Its PAW file is pslibrary's, regenerated with an added f projector that was set by agreement with VASP.", "A non-collinear magnetic order, of which none was calculated, may be lower.", "r²SCAN can give a metal moments that are too large, or that the real one lacks, and can choose the wrong order.", "r²SCAN's large moments on Mn made several metals' volumes over 5% too large in our tests."], "caution": "The crystal's structure or ground state is in some doubt; see the notes after the results.", "values": {"mean_surface_energy_J_per_m2": 1.74, "work_function_eV": [4.18, 3.85], "mean_tensile_surface_stress_averaged_over_directions_N_per_m": 0.6, "outer_atoms_move_out_from_slab_middle_A": [{"Mn": 0.09}, {"Mn": -0.24}], "moment_within_spheres_of_topmost_atoms_μB": [{"Mn": 3.99}, {"Mn": 4.08}], "their_moment_within_spheres_in_the_crystal_μB": [{"Mn": 3.64}, {"Mn": 3.64}]}, "structure": {"cell": {"a": 9.02, "c": 5.023}, "sites": [["Tm", "2a", 0, 0, 0], ["Mn", "8h", 0.2465, 0.7465, 0.25], ["Mn", "8i", 0.222, 0, 0.5274], ["Mn", "8i", 0.3513, 0, 0.0354]], "relaxed_in": "r²SCAN", "starting_structure": "a calculated one from the Materials Project", "slab": {"atoms": 78, "thickness_A": 13.2, "surface_cell": {"a": 9.02, "b": 10.32, "gamma": 90.0}}}, "ground_state": {"method": "r²SCAN", "program": "our DFT code", "energy_above_hull_meV_per_atom": 18, "magnetic_order_without_4f_moments": "antiferromagnetic", "kind_of_order_is_decided_in_this_method": false}, "notes_on_the_results": {"notes": ["Another cut of this face gives 1.79 J/m², as the mean of its two sides.", "The remaining notes are on the crystal's structure and ground state.", "The crystal's relaxation began in space group I4/mmm with 13 atoms in the primitive cell, and didn't keep that symmetry.", "The magnetic order is undecided, since the runs disagree on how the lowest states rank.", "Against the structure on which the magnetic orders were first compared, the lowest one's relaxation strains the crystal by up to 1.9% and shifts atoms by up to 0.18 Å."]}, "run_times": {"this_property": ["The learned potential PET-OMat, first guess at the structure, which DFT may not use (26 atoms): 11 s on 4 vCPUs (AMD EPYC).", "The learned potential PET-OMat, screening and relaxations of candidate slabs, 3 runs (at most 96 atoms): from 52 s (1 face) to 2.1 min (6 faces) on 16 vCPUs, summing to 4.1 min.", "Our DFT code, r²SCAN relaxation in a fixed cell, 4 runs (spin-polarised, cell with vacuum): from 6.9 min (52 atoms, 32 k-points, 6 steps) to 23 min (78 atoms, 16 k-points, 7 steps) on 16 vCPUs (Intel Xeon), summing to 57 min.", "Our DFT code, r²SCAN single point, 7 runs (spin-polarised): from 4.3 min (26 atoms, 528 k-points) to 19 min (78 atoms, 36 k-points, cell with vacuum) on 16 vCPUs (Intel Xeon), summing to 78 min.", "Together these used 37 vCPU-hours.", "These runs were for 4 cuts of its faces together."]}}